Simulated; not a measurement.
{"formula": "C8H20N2O2Sn", "space_group": "Aea2", "property": "effective masses", "method": {"name": "r²SCAN+rVV10 without spin–orbit coupling or phonons, as the bare bands' conductivity masses, averaged over each edge's carriers at 300 K", "program": "The DFT code and BoltzTraP2 26.3.1", "known_error": "We have no test on crystals of molecules, whose masses depend strongly on the functional, and whose real carriers often hop as small polarons."}, "notes": ["A carrier's mass is the harmonic mean over directions.", "The distance to the next band is the least at one k-point, among the states within 0.1 eV of the edge.", "Coordinates of k are in the reciprocal axes of the conventional cell.", "The remaining notes are on the crystal's structure and ground state.", "In a crystal of molecules, the gap in r²SCAN+rVV10 was typically 35 to 45% narrower than by G₀W₀ in our tests."], "values": {"electron_mass_mₑ": 1.7, "electron_masses_by_direction_mₑ": {"along a": 1.3, "along c": 1.9, "along b": 2.1}, "electron_density_of_states_mass_mₑ": 1.6, "effective_density_of_conduction_states_at_300_K_per_cm3": 4.8e+19, "conduction_bottom_at": "zone-boundary point k = (0, 1, 0)", "distance_to_the_next_conduction_band_eV": 0.22, "hole_mass_mₑ": 2.2, "hole_masses_by_direction_mₑ": {"along a": 1.7, "along c": 1.7, "along b": 5.0}, "hole_density_of_states_mass_mₑ": 2.3, "effective_density_of_valence_states_at_300_K_per_cm3": 8.7e+19, "valence_top_at": "Γ", "distance_to_the_next_valence_band_eV": 0.14}, "structure": {"cell": {"a": 11.47, "b": 10.006, "c": 9.951}, "sites": [["N", "8b", 0.0893, 0.2112, 0], ["H", "8b", 0.0298, 0.1476, 0.4261], ["H", "8b", 0.0619, 0.212, 0.5881], ["H", "8b", 0.0527, 0.4073, 0.0672], ["H", "8b", 0.0751, 0.1665, 0.2025], ["H", "8b", 0.1327, 0.2807, 0.8073], ["H", "8b", 0.208, 0.2488, 0.1581], ["H", "8b", 0.2345, 0.0057, 0.2142], ["H", "8b", 0.2341, 0.3281, 0.936], ["H", "8b", 0.2305, 0.1618, 0.8749], ["H", "8b", 0.2209, 0.0429, 0.5494], ["Sn", "4a", 0, 0, 0.9262], ["C", "8b", 0.0079, 0.3216, 0.022], ["C", "8b", 0.1446, 0.1722, 0.1276], ["C", "8b", 0.1768, 0.2484, 0.899], ["C", "8b", 0.2013, 0.0352, 0.1145], ["O", "8b", 0.123, 0.4396, 0.5672]], "relaxed_in": "r²SCAN+rVV10", "starting_structure": "a measured one from the Crystallography Open Database"}, "ground_state": {"method": "r²SCAN+rVV10", "program": "dft", "energy_above_hull_meV_per_atom": 153, "magnetic_order": "none"}, "run_times": {"this_property": ["r²SCAN+rVV10 single point with band energies, 6 runs (66 atoms, 16 k-points): from 22 s (bands at 26 k-points) to 2.3 min (bands at 320 k-points) on 16 vCPUs (Intel Xeon), summing to 9.9 min.", "BoltzTraP2, band interpolation and Boltzmann transport (66 atoms, 4 bands, 392 irreducible k-points): 8 s on 4 vCPUs (AMD EPYC).", "Together these used 2.6 vCPU-hours."]}}